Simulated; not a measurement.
{"formula": "NaTlSn2F6", "space_group": "R3", "property": "refractive index and optical absorption", "method": {"name": "r²SCAN+rVV10 by independent particles, moved to HSE06's gap, without excitons, local fields, phonons or spin–orbit coupling", "program": "dft", "known_error": "In our tests on 54 crystals with direct gaps over 1.2 eV, it missed the refractive index measured below the gap by 3% on average, while Abbe numbers were about a quarter too high, and absorption near the edge was often only half the measured."}, "notes": ["Local fields would lower the index and the absorption most for light polarised perpendicular to its layers. In our tests on four layered semiconductors, that index less the one within the layers was 0.2 to 0.6 too high, so a large birefringence may be half the real one, and a small one many times too small or of the wrong sign. If p, d or f levels of Tl form a band edge, spin–orbit coupling mixes them, which can brighten a weak or forbidden transition, though not one that parity forbids.", "The onsets share the error of HSE06's gap. In our tests on ten halides of Tl or Pb, HSE06 without spin–orbit coupling missed the measured gap by 0.3 eV on average, either way.", "In our tests on five halides of Tl or Pb, HSE06's gap with the coupling was 0.4 to 1.0 eV narrower than the measured one.", "Coordinates of k are in the reciprocal axes of the conventional cell.", "The remaining notes are on the crystal's structure and ground state.", "Without spin–orbit coupling, the gap in r²SCAN+rVV10 of a halide of Tl or Pb is typically about 10% too narrow.", "With spin–orbit coupling a gap in r²SCAN+rVV10 is usually too narrow, so it needn't be nearer the real one than the gap without."], "caution": "Some of these results are doubtful; see the notes after them.", "structure": {"cell": {"a": 6.191, "c": 17.25}, "sites": [["Na", "3a", 0, 0, 0], ["Tl", "3a", 0, 0, 0.4191], ["Sn", "3a", 0, 0, 0.2031], ["Sn", "3a", 0, 0, 0.6544], ["F", "9b", 0.0401, 0.4578, 0.3953], ["F", "9b", 0.1295, 0.7511, 0.9453]], "relaxed_in": "r²SCAN+rVV10", "starting_structure": "a calculated one from the Alexandria database"}, "values": {"refractive_index_at_long_wavelengths": 1.75, "electronic_permittivity": 3.05, "refractive_index_at_589_nm": 1.8, "refractive_index_at_589_nm_by_polarisation": {"across c": 1.79, "along c": 1.8}, "birefringence_at_long_wavelengths": 0.006, "birefringence_at_589_nm": 0.009, "abbe_number": 20, "onset_of_direct_absorption_at_1_per_μm_eV": 4.56, "onset_above_band_gap_eV": 0.44, "onset_of_direct_absorption_at_10_per_μm_eV": 4.57, "direct_absorption_at_589_nm_per_μm": 0, "efficiency_of_an_ideal_solar_cell_0.5_μm_thick_by_direct_absorption_percent": 0.0}, "ground_state": {"method": "r²SCAN+rVV10", "program": "dft", "energy_above_hull_meV_per_atom": 48, "magnetic_order": "none"}, "notes_on_the_results": {"notes": ["Every transition is moved up by 0.72 eV, which makes the least direct gap 4.56 eV, as in HSE06. The band gap in HSE06 is 4.12 eV, and without phonons nothing is absorbed between the two.", "The transition across r²SCAN+rVV10's least direct gap, at a point near k = (0.24, 0.38, 0.8), is weak: its Kane energy 2|p|²/m is 0.70 eV, as a mean over polarisations (0.46 across c and 1.2 along c). The first transition at that point whose mean Kane energy is 1 eV or more lies 0.66 eV higher. But absorption is strong just above that gap, so the transition across the least direct gap doesn't describe the edge.", "Up to 12 eV, the mean ε₂, smoothed by 0.1 eV, has 5 peaks, of which the lowest in energy and the most prominent are 3.5 at 5.2 eV, 4.3 at 5.9 eV, 3.3 at 6.7 eV and 3.1 at 7.8 eV.", "Spin–orbit coupling, which is left out, narrows the least direct gap by 0.22 eV, and may move the onsets by as much."]}, "run_times": {"this_property": ["HSE06 single point with band energies (10 atoms, 3×3×3 k-mesh, bands at 4 k-points): 22 s on 16 vCPUs (Intel Xeon).", "r²SCAN+rVV10 single point with independent-particle optics (10 atoms, 98 k-points, 84 bands, k·p interpolation between the k-points): 33 s on 4 vCPUs (Intel Xeon).", "r²SCAN+rVV10 single point with independent-particle optics (10 atoms, 98 k-points, 1 k-point for the optics, 21 empty bands): 41 s on 4 vCPUs (Intel Xeon).", "Together these used 11 vCPU-minutes."]}}